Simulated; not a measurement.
{"formula": "VRhAs", "space_group": "Pnma", "property": "relaxed structure and formation energy", "method": {"name": "r²SCAN", "program": "dft", "known_error": "On compounds other than oxides and halides in our tests, it missed measured formation enthalpies by 0.06 eV per atom and volumes by 1.6% on average. Its competing phases and elements may have used any of our builds. Put on one zero, their energies agreed within 0.13 meV per atom in nine of ten, but about one magnetic run in fifty ended in another state."}, "notes": ["A learned potential took the relaxation's first steps, and DFT finished it. No distortion of lower symmetry was looked for, except any that an order of spins or orbitals brings, so the crystal may be unstable against one.", "The hull is built from a list of measured and predicted phases of these elements, in the same method. Most of those were relaxed by a learned potential and then loosely by DFT, which in a few left the potential's cell as it was.", "In our tests the cohesive energies of 22 transition metals missed by 0.4 eV per atom on average, and a compound carries its elements' errors in proportion.", "The formation energy is relative to bcc V, fcc Rh and black As (not its usual form).", "r²SCAN can choose the wrong magnetic order, or give one to a crystal that really has none."], "caution": "Some of these results are doubtful; see the notes after them.", "values": {"formation_energy_eV_per_atom": -0.618, "energy_above_hull_meV_per_atom": 0, "cohesive_energy_eV_per_atom": 4.95, "band_gap_eV": 0.12, "gap_is_direct": true, "least_direct_gap_eV": 0.12, "density_g_per_cm3": 8.62, "volume_Å3_per_atom": 14.69, "magnetic_order": "antiferromagnetic", "kind_of_order_is_decided_in_this_method": true, "net_moment_μB_per_formula_unit": 0.0, "dimensions_of_bonding": 3, "is_polar": false, "nearest_neighbours_Å": {"Rh–As": 2.39, "V–As": 2.59}, "neighbours": {"V": "5 As (1 at 2.59, 2 at 2.66 and 2 at 2.77 Å), 6 Rh at 2.89 to 2.98 Å and 4 V (2 at 3.26 and 2 at 3.29 Å)", "Rh": "4 As (1 at 2.39, 2 at 2.44 and 1 at 2.49 Å), 2 Rh at 2.82 Å and 6 V at 2.89 to 2.98 Å [RhAs₄ tetrahedron, angles 97 to 117°]", "As": "4 Rh (1 at 2.39, 2 at 2.44 and 1 at 2.49 Å) and 5 V (1 at 2.59, 2 at 2.66 and 2 at 2.77 Å)"}, "lowest_mixture_of_other_formulas": [{"formula": "VAs", "space_group": "Cmcm", "share_of_atoms": 0.533, "formation_energy_eV_per_atom": -0.658, "structure_is_from": "the Materials Project"}, {"formula": "VRh3", "space_group": "P6_3/mmc", "share_of_atoms": 0.267, "formation_energy_eV_per_atom": -0.424, "structure_is_from": "the Materials Project"}, {"formula": "Rh2As", "space_group": "Fm-3m", "share_of_atoms": 0.2, "formation_energy_eV_per_atom": -0.525, "structure_is_from": "the Materials Project"}], "energy_above_that_mixture_meV_per_atom": -49}, "structure": {"cell": {"a": 6.254, "b": 3.879, "c": 7.267}, "sites": [["V", "4c", 0.0299, 0.25, 0.1787], ["Rh", "4c", 0.1461, 0.25, 0.5633], ["As", "4c", 0.2538, 0.25, 0.8781]], "relaxed_in": "r²SCAN", "before_relaxation": {"source": "a calculated one from the Materials Project", "space_group": "Pnma", "cell": {"a": 6.119, "b": 3.906, "c": 7.309}, "sites": [["V", "4c", 0.0319, 0.25, 0.1826], ["Rh", "4c", 0.1508, 0.25, 0.562], ["As", "4c", 0.2461, 0.25, 0.8808]]}}, "notes_on_the_results": {"notes": ["Through its 5 As, V shares edges with 6 V and 6 Rh, and corners with 8 V (V–As–V 135 to 139°) and 8 Rh. Through its 4 As, Rh shares edges with 6 V and 2 Rh, and corners with 8 V and 8 Rh (Rh–As–Rh 105 to 127°).", "The VRh₃ in the mixture lies 9 meV per atom below a measured form, which is in space group Pm-3m (COD 1523066).", "Another structure of this formula, one built by analogy with a form of MnRhAs, in space group P-62m, lies 32 meV per atom above the crystal.", "The relaxed crystal is itself among the listed phases, one from the Materials Project, and the Materials Project or the COD lists a sample in its space group.", "The band gap is direct, at a point near k = (0, 0.13, 0). The valence bands are as high at the zone-boundary point k = (0.5, 0, 0), to within 0.01 eV. Here k is in the reciprocal axes of the conventional cell.", "Calculated moments can open a gap as narrow as this crystal's in one that is really a metal, as r²SCAN's do in TaSe₂, though a real gap may also be wider."]}, "run_times": {"relaxation_and_ground_state": ["r²SCAN single point, 6 runs (12 atoms): from 14 s (48 k-points, spin-polarised) to 39 s (224 k-points, spin-polarised) on 4 vCPUs (AMD EPYC), summing to 2.7 min.", "r²SCAN single point, 12 runs (spin-polarised): from 11 s (12 atoms, 240 k-points, light settings) to 32 s (24 atoms, 128 k-points, light settings) on 16 vCPUs (AMD EPYC), summing to 4.4 min.", "r²SCAN relaxation, 3 runs (12 atoms, 224 k-points, spin-polarised): from 29 s (8 steps) to 41 s (7 steps) on 16 vCPUs (AMD EPYC), summing to 1.8 min.", "r²SCAN single point with band energies, 2 runs (12 atoms, 224 k-points, spin-polarised): 21 s (bands at 13 k-points) and 29 s (bands at 138 k-points) on 16 vCPUs (AMD EPYC).", "Together these used 2.0 vCPU-hours."]}}